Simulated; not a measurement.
{"formula": "YFeCuSi2", "space_group": "I-4m2", "property": "magnetic moments under pressure", "method": {"name": "r²SCAN, from cells of slightly less and more volume with the shape and atoms relaxed, at 0 K", "program": "dft", "known_error": "In our tests of r²SCAN on three strongly magnetic metals, the net moment's fall with pressure was within 12% of the measured one in two of them, but three times too small in YFe₂, and in 29 crystals whose d ln m/d ln V was 1 or more, another meta-GGA found no magnetic order in half, and typically differed by a factor of two in the rest."}, "notes": ["The remaining notes are on the crystal's structure and ground state.", "r²SCAN puts the magnetic metals Cr, Fe and Co too low in energy beside many of their compounds, so one that has been made can seem unstable, most of all where that element is among its competing phases.", "r²SCAN can give a metal moments that are too large, or that the real one lacks, and can choose the wrong order."], "values": {"log_moment_slope_with_log_volume": 1.28, "hydrostatic_bulk_modulus_GPa": 122}, "structure": {"cell": {"a": 3.986, "c": 9.792}, "sites": [["Y", "2a", 0, 0, 0], ["Fe", "2c", 0, 0.5, 0.25], ["Cu", "2d", 0, 0.5, 0.75], ["Si", "4e", 0, 0, 0.3764]], "relaxed_in": "r²SCAN", "starting_structure": "a calculated one from the Open Quantum Materials Database"}, "ground_state": {"method": "r²SCAN", "program": "dft", "energy_above_hull_meV_per_atom": 22, "magnetic_order": "antiferromagnetic"}, "notes_on_the_results": {"notes": ["With 2% less and more volume (steps of 0.02 in ln V), and the shape and atoms relaxed, in the same magnetic order, the pressure changes by +2.55 and −2.34 GPa, which is a bulk modulus of 122 GPa. Each 1% of volume changes a by 0.35% and c by 0.30%.", "The integral of the spin density's size, which is 0.54 μB per atom, changes by −2.61% when squeezed and by +2.52% when stretched, so d ln m/d ln V is 1.28."]}, "run_times": {"this_property": ["r²SCAN relaxation in a fixed cell, 6 runs (10 atoms, 560 k-points, spin-polarised): from 29 s to 77 s (both of those: 3 steps) on 16 vCPUs, summing to 5.3 min."]}}